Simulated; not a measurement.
{"molecule": "SiMe2Et", "what": "The cross section and rate for the ionisation of ethyldimethylsilicon by electrons, with its polarisability, in the gas", "formula": "C4H11Si", "ligands": {"Me": "methyl", "Et": "ethyl"}, "about": "Each species is calculated as one molecule in vacuum, in its lowest form found. Molecules are chosen to fill series, and some have never been made.", "series": ["The ions of MMe2Et, in the gas", "The ions of SiEtX2, in the gas", "The ions of SiMe2X, in the gas", "The ions of SiMeₙEt, in the gas", "The ions of SiMe₃₋ₙEtₙ, in the gas"], "method": {"structure": "The lowest form found of the neutral, a doublet, from starts that the learned potential OrbMol-v2 proposed. It was relaxed in ωB97X-D3(BJ), in PySCF.", "cross_section": "The binary-encounter-Bethe (BEB) model of Kim and Rudd (Phys. Rev. A 50, 3954), a formula with no fitted constant, on the binding and kinetic energies of Hartree–Fock orbitals from PySCF 2.15.1. Those are in def2-TZVP. The level with the largest share (96%) of the orbital that ωB97X-D3(BJ)'s ion lacks is moved to ωB97M-V's vertical ionisation energy, as is any that lies above that, and the others keep Hartree–Fock's energies, which are often too deep. The rates depend strongly on those levels, so they're rougher than the peak. It's the total over all the ions that a collision gives, but leaves out excitation followed by autoionisation. Orbitals of like energies are listed together. Atoms beyond Ne have that basis uncontracted, and SBKJC core potentials, after Huo and Kim (Chem. Phys. Lett. 319, 576). Ionisation from those cores is left out.", "on_G₀W₀'s_levels": "The same sum, on ωB97X-D3(BJ)'s orbitals in that basis, with their binding energies from PySCF's G₀W₀ (density-fitted, by analytic continuation), and with no level moved. Each estimates a band of the photoelectron spectrum, without spin–orbit coupling, though beyond about 20 eV a real band often breaks up into satellites. Levels that DFT puts deeper than 40 eV only keep DFT's energies, and are marked so. A level's make-up is Löwdin's, in the free atoms' orbitals. Each spin has levels of its own, which only roughly stand for the ion's multiplets.", "dipole_and_polarisability": "ωB97M-V without its VV10 term, in PySCF, with all electrons in x2c-TZVPPall and diffuse functions. The polarisability is the electronic part alone, from the dipole in small static fields."}, "checks_against_measurements": ["On 13 measured peak cross sections of main-group molecules (etchants, CO2 and halides of Si, Ga, Ge and Sn), BEB on Hartree–Fock's levels is off by a mean of 1.54 Å² (20.6%), and it misses the limits that were set beforehand (20% in values, 50% in their differences, and 85% of those with the right sign). Its mean signed error is -9.8%, and its largest is 3.71 Å². Its differences between related molecules are 38% off, and 10 of the 11 that are clearly not zero have the right sign. On those 13, BEB on G₀W₀'s levels is off by 22.7%, and misses the limits too. On 7 more (alcohols, oxides of nitrogen and C2H2), which are too few to judge, the two are off by 12.5% and 20.6%, or 16.1% and 19.5% with a rough value for SiMe4.", "The rates, and the cross sections away from the peak, aren't checked.", "On 240 measured photoelectron bands up to 20 eV, of 50 small closed-shell molecules with no metal (matched in order), G₀W₀ is off by a mean of 0.24 eV (1.6%) and at most 1.0 eV, which passes the limit of 3% that was set beforehand. On 58 measured first bands of closed shells, many with heavy atoms, G₀W₀ is off by a mean of 0.15 eV (1.3%) and at most 0.5 eV, which passes the limit of 3% that was set beforehand. Radicals' aren't checked.", "On 16 measured polarisabilities (of hydrides, halides, three metallocenes and OsO4), ωB97M-V is off by a mean of 0.31 Å³ (3.6%), which passes the limit of 6% that was set beforehand, as do its trends. It had no case like this one, so this counts as unchecked."], "vertical_ionisation_energy_eV": {"ωB97M-V": 7.03, "PBE0-D3(BJ)": 7.21, "r²SCAN-D4": 7.26, "B2GP-PLYP-D3(BJ)": 7.15, "CCSD(T)": 7.22}, "Hartree–Fock_orbitals_[binding_eV,kinetic_eV,electrons]": [[8.1, 17.7, 1, "moved to the ionisation energy"], [11.2, 29.3, 2], [11.7, 28.5, 2], [13.2, 27.6, 2], [13.8, 30.6, 2], [14.6, 26.1, 4], [15.0, 25.2, 3], [15.4, 23.7, 3], [16.3, 23.2, 2], [16.6, 21.2, 1], [17.4, 19.2, 1], [22.7, 32.7, 2], [25.0, 33.0, 2], [25.8, 30.4, 2], [27.6, 33.0, 2], [305.0, 435.9, 8]], "BEB_cross_section_Å²": {"8 eV": 0.213, "10 eV": 0.641, "12 eV": 1.1, "15 eV": 2.35, "20 eV": 5.84, "30 eV": 10.7, "50 eV": 14.5, "70 eV": 15.1, "100 eV": 14.4, "200 eV": 11.1, "500 eV": 6.39, "1000 eV": 3.84}, "its_peak": {"eV": 69, "Å²": 15.1}, "BEB_rate_coefficient_for_Maxwellian_electrons_m³_per_s": {"kT = 2 eV": {"value": 7.7e-16, "with_the_methods'_highest_and_lowest_ionisation_energies": [6.8e-16, 7.7e-16]}, "kT = 3 eV": {"value": 4.3e-15, "with_the_methods'_highest_and_lowest_ionisation_energies": [4e-15, 4.3e-15]}, "kT = 5 eV": {"value": 2.3e-14, "with_the_methods'_highest_and_lowest_ionisation_energies": [2.2e-14, 2.3e-14]}, "kT = 10 eV": {"value": 1.1e-13, "with_the_methods'_highest_and_lowest_ionisation_energies": [1.1e-13, 1.1e-13]}}, "on_G₀W₀'s_levels": {"G₀W₀_levels_[binding_eV,kinetic_eV,electrons,make-up]": [[7.5, 18.0, 1, "65% Si 3p"], [10.5, 30.0, 2, "65% C 2p"], [11.0, 29.2, 2, "70% C 2p"], [12.6, 28.2, 2, "52% C 2p, 46% H 1s"], [13.0, 31.0, 2, "70% C 2p, 25% H 1s"], [13.8, 26.7, 4, "60% C 2p, 37% H 1s"], [14.2, 25.7, 3, "62% C 2p, 31% H 1s"], [14.5, 24.1, 3, "60% C 2p, 30% H 1s"], [15.3, 23.5, 2, "64% C 2p, 30% H 1s"], [15.5, 21.0, 1, "63% C 2p"], [15.9, 19.9, 1, "58% C 2p, 24% Si 3s"], [20.3, 33.6, 2, "39% C 2s, 35% H 1s"], [22.1, 33.9, 2, "52% C 2s, 37% H 1s"], [22.6, 31.0, 2, "50% C 2s, 34% H 1s"], [24.1, 33.5, 2, "59% C 2s, 28% H 1s"], [279.1, 435.5, 8, "99% C 1s", "DFT's"]], "BEB_cross_section_Å²": {"8 eV": 0.0904, "10 eV": 0.463, "12 eV": 1.07, "15 eV": 2.74, "20 eV": 6.71, "30 eV": 12.1, "50 eV": 16.0, "70 eV": 16.5, "100 eV": 15.7, "200 eV": 12.1, "500 eV": 6.88, "1000 eV": 4.12}, "its_peak": {"eV": 67, "Å²": 16.6}, "BEB_rate_coefficient_for_Maxwellian_electrons_m³_per_s": {"kT = 2 eV": 6.8e-16, "kT = 3 eV": 4.4e-15, "kT = 5 eV": 2.5e-14, "kT = 10 eV": 1.2e-13}, "agreement": "Its first level, at 7.50 eV, is 7% above ωB97M-V's vertical ionisation energy. Its peak is 10% above that on Hartree–Fock's levels, and its rate at kT = 3 eV is 2% above theirs."}, "in_ωB97M-V": {"dipole_moment_D": 0.67, "mean_polarisability_Å³": 12.6}, "atoms_in_ωB97X-D3(BJ)_Å": "Si 0.000 0.000 0.000; C 1.516 -1.114 -0.004; H 1.298 -2.103 0.429; H 2.340 -0.665 0.573; H 1.870 -1.267 -1.039; C 0.450 1.697 -0.674; H 1.238 2.173 -0.071; H -0.422 2.369 -0.687; H 0.825 1.607 -1.709; C -1.790 -2.171 -0.629; C -1.371 -0.758 -1.050; H -2.167 -2.184 0.407; H -2.584 -2.575 -1.277; H -0.941 -2.872 -0.675; H -2.240 -0.077 -1.035; H -1.010 -0.762 -2.096", "run_times": ["ωB97X-D3(BJ) relaxations of a neutral species, with its vibrations, and its single points in four functionals and with spin–orbit coupling, and its ions at that structure, its Hartree–Fock orbitals and its dipole in small fields, in PySCF (16 atoms): 707 s on 4 vCPUs (AMD EPYC).", "ωB97X-D3(BJ) single points of a neutral and its cation, with the neutral's Hartree–Fock orbitals and G0W0 levels, in PySCF (16 atoms): 123 s on 4 vCPUs (AMD EPYC)."]}